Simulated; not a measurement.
{"series": "on bare W(110): MoO₂Cl₂ loses one Cl after another, the first as it arrives from the gas", "what_changes": "the number of ligands already lost", "about": "These values are gathered from the members' own records, and the series may have further members that aren't given here. A pair of members is compared in the methods that have both. The methods disagree on it if two put it in opposite orders, each by more than any stated margin, and it's otherwise too close to tell if one is within that margin. Signs are counted likewise. A percentage is null where the mean size is within the margin. Agreement between methods doesn't show that they're right.", "quantities": [{"quantity": "the largest rise on the whole way from the reactants to the products, any desorption included, in eV", "methods_and_checks": [{"for": ["0"], "about": "Plane-wave PAW DFT on slabs in the DFT code, with no zero-point terms. A learned potential proposed the structures, r²SCAN+rVV10 converged them, and any other method is a single point on those. This sort of step missed our check against measurements. Against 10 barriers from the gas to the dissociation of H₂, CH₄ and NH₃ on elemental metals, derived from experiments, r²SCAN+rVV10 was off by 0.34 eV on average (55% of their mean size), and too low in 9. Of 24 differences over 0.3 eV between those cases, r²SCAN+rVV10 had the right sign in 24, and was off by 0.26 eV (35%) on average. Most of the references are for a rigid face, where ours relaxes. That of H₂ on Ru is on the way in from the gas, where ours is a later saddle. No precursor was checked. RPBE has no dispersion term, so can put a state that dispersion binds, as it does a large adsorbed molecule, far too high. The methods' agreement is therefore also counted without it."}, {"for": ["1"], "about": "Plane-wave PAW DFT on slabs in the DFT code, with no zero-point terms. A learned potential proposed the structures, r²SCAN+rVV10 converged them, and any other method is a single point on those. This sort of step hasn't been checked against measurements. Where 17 of our saddles' energies from the gas were set against experiments, mostly for small molecules on silicon and metals, r²SCAN+rVV10 was off by 0.38 eV on average (70% of their mean size), and too low in 16. On the same structures the error was 0.30 eV (55%) in rev-vdW-DF2, 0.28 eV (51%) in RPBE. RPBE has no dispersion term, so can put a state that dispersion binds, as it does a large adsorbed molecule, far too high. The methods' agreement is therefore also counted without it."}], "members": [{"member": "0", "note": "No saddle was found. Its own record lists a doubt.", "r²SCAN+rVV10": 0.0}, {"member": "1", "note": "Its own record lists a doubt. It counts from a metastable form of the surface, which other members may not.", "r²SCAN+rVV10": 0.17, "rev-vdW-DF2": 0.17, "RPBE": 0.4}]}, {"quantity": "the reaction energy, in eV", "methods_and_checks": [{"for": ["0"], "about": "Plane-wave PAW DFT on slabs in the DFT code, with no zero-point terms. A learned potential proposed the structures, r²SCAN+rVV10 converged them, and any other method is a single point on those. This sort of step missed our check against measurements. Against 10 barriers from the gas to the dissociation of H₂, CH₄ and NH₃ on elemental metals, derived from experiments, r²SCAN+rVV10 was off by 0.34 eV on average (55% of their mean size), and too low in 9. Of 24 differences over 0.3 eV between those cases, r²SCAN+rVV10 had the right sign in 24, and was off by 0.26 eV (35%) on average. Most of the references are for a rigid face, where ours relaxes. That of H₂ on Ru is on the way in from the gas, where ours is a later saddle. No precursor was checked. RPBE has no dispersion term, so can put a state that dispersion binds, as it does a large adsorbed molecule, far too high. The methods' agreement is therefore also counted without it."}, {"for": ["1"], "about": "Plane-wave PAW DFT on slabs in the DFT code, with no zero-point terms. A learned potential proposed the structures, r²SCAN+rVV10 converged them, and any other method is a single point on those. This sort of step hasn't been checked against measurements. Where 17 of our saddles' energies from the gas were set against experiments, mostly for small molecules on silicon and metals, r²SCAN+rVV10 was off by 0.38 eV on average (70% of their mean size), and too low in 16. On the same structures the error was 0.30 eV (55%) in rev-vdW-DF2, 0.28 eV (51%) in RPBE. RPBE has no dispersion term, so can put a state that dispersion binds, as it does a large adsorbed molecule, far too high. The methods' agreement is therefore also counted without it."}], "members": [{"member": "0", "note": "Its own record lists a doubt.", "r²SCAN+rVV10": -5.66, "rev-vdW-DF2": -5.06, "RPBE": -3.38}, {"member": "1", "note": "Its own record lists a doubt. It counts from a metastable form of the surface, which other members may not.", "r²SCAN+rVV10": -0.4, "rev-vdW-DF2": -0.29, "RPBE": 0.18}], "agreement": {"margin": 0.03, "all methods but RPBE": {"on_each_member's_sign": {"agree": 2, "disagree": 0}, "on_each_pair's_order": {"agree": 1, "disagree": 0}}, "all methods": {"on_each_member's_sign": {"agree": 1, "disagree": 1}, "on_each_pair's_order": {"agree": 1, "disagree": 0}}, "rev-vdW-DF2 against r²SCAN+rVV10": {"on_each_member's_sign": {"agree": 2, "disagree": 0}, "on_each_pair's_order": {"agree": 1, "disagree": 0}, "mean_difference": 0.355, "mean_absolute_difference_as_percent_of_the_mean_size": 11.7, "mean_absolute_difference_in_changes_between_members_as_percent_of_their_mean_size": 9.3}, "RPBE against r²SCAN+rVV10": {"on_each_member's_sign": {"agree": 1, "disagree": 1}, "on_each_pair's_order": {"agree": 1, "disagree": 0}, "mean_difference": 1.43, "mean_absolute_difference_as_percent_of_the_mean_size": 47.2, "mean_absolute_difference_in_changes_between_members_as_percent_of_their_mean_size": 32.3}}}]}